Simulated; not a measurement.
{"material": "amorphous As₃₄In₆Se₆₀", "nominal_atomic_percent": {"As": 34.0, "In": 6.0, "Se": 60.0}, "how_its_cells_were_made": "A learned potential (a NEP) cooled 6 melts of about 100 atoms (starting temperature 1200 K) at 0.7 K/ps, under 0.3 GPa, and another, PET-MAD, annealed them. VASP, in r²SCAN+rVV10 without spin, then relaxed each glass's atoms and volume at 0 K. The melts were cooled under a load, which was chosen to bring six trial glasses near their measured densities. So fast a quench leaves more disorder than a real glass has, and the composition may really crystallise or unmix.", "cell": "Number 6 of 6. One cell's values scatter about the glass's.", "atoms_in_the_cell": {"As": 34, "In": 6, "Se": 60}, "structure": {"method": "A learned potential's quench, last relaxed in r²SCAN+rVV10 by our DFT code.", "cubic_cell_side_angstrom": 14.244, "positions_angstrom": {"As": [[11.76, 11.23, 2.53], [7.61, 6.37, 2.69], [10.43, 12.8, 5.57], [1.0, 13.1, 6.44], [13.66, 13.72, 13.01], [0.59, 10.85, 7.52], [8.38, 6.53, 12.79], [5.15, 4.29, 8.28], [5.28, 5.95, 10.38], [0.8, 7.58, 0.31], [8.12, 9.49, 11.54], [12.59, 4.64, 13.8], [8.64, 6.84, 6.94], [2.12, 2.14, 8.07], [2.31, 0.93, 1.47], [1.23, 3.44, 11.76], [2.21, 11.34, 14.14], [0.05, 0.44, 10.74], [11.78, 0.44, 2.83], [11.35, 10.95, 8.28], [8.66, 1.56, 3.72], [4.39, 6.98, 2.28], [8.83, 0.07, 12.77], [4.35, 11.84, 7.27], [10.6, 11.11, 13.6], [3.02, 12.51, 2.97], [1.99, 4.34, 1.43], [6.83, 0.32, 8.4], [0.32, 7.64, 5.63], [7.64, 10.86, 8.44], [10.58, 3.8, 5.42], [5.77, 11.48, 0.71], [10.12, 6.83, 0.35], [10.49, 6.36, 8.68]], "In": [[3.87, 8.19, 7.73], [7.06, 2.77, 11.02], [11.48, 8.5, 5.51], [2.76, 5.3, 5.74], [13.77, 4.44, 7.24], [8.51, 3.01, 0.39]], "Se": [[0.13, 1.94, 6.77], [13.33, 5.79, 11.75], [5.64, 9.9, 6.6], [5.11, 9.24, 14.09], [2.14, 1.17, 11.69], [9.07, 4.33, 12.24], [6.97, 2.68, 2.57], [9.09, 0.99, 10.58], [5.87, 0.28, 6.05], [5.1, 1.39, 9.63], [13.49, 2.75, 10.56], [0.16, 2.97, 13.89], [2.46, 13.95, 8.15], [4.97, 11.14, 2.99], [9.95, 7.95, 11.52], [6.01, 7.88, 3.8], [13.37, 6.14, 1.26], [6.93, 8.84, 9.5], [10.18, 13.12, 7.94], [9.09, 11.37, 10.44], [12.31, 11.11, 6.01], [13.1, 2.47, 2.7], [0.96, 12.0, 12.21], [5.28, 6.1, 6.68], [13.46, 13.0, 2.45], [2.57, 6.0, 13.99], [13.97, 7.93, 12.44], [12.31, 7.63, 7.9], [13.41, 8.59, 3.74], [3.79, 2.82, 6.43], [11.76, 0.48, 5.29], [9.02, 9.05, 6.11], [11.16, 4.11, 7.81], [3.37, 7.23, 10.23], [3.56, 2.77, 0.5], [2.64, 8.07, 5.23], [10.0, 4.85, 1.7], [7.48, 3.97, 8.58], [3.87, 0.49, 3.26], [13.46, 11.42, 9.42], [2.77, 10.61, 8.76], [10.43, 1.34, 14.08], [9.88, 12.22, 1.38], [8.82, 8.27, 1.79], [6.78, 1.31, 13.32], [6.05, 5.91, 0.85], [1.05, 1.83, 3.36], [8.49, 2.75, 5.83], [11.66, 12.71, 12.11], [3.22, 9.63, 12.77], [7.66, 13.76, 4.72], [4.14, 12.84, 13.92], [12.41, 10.02, 0.55], [4.97, 4.35, 12.0], [2.42, 11.56, 5.14], [1.63, 5.51, 8.23], [3.81, 4.8, 3.31], [9.9, 6.09, 5.01], [5.9, 12.42, 9.31], [0.07, 5.35, 4.8]]}}, "density": {"method": "The volume that VASP's r²SCAN+rVV10 gave after the learned potential's quench.", "known_error": "It was about 4% under the measured density in 32 chalcogenide glasses and films.", "g_per_cm3": 4.58}, "thermal_conductivity": {"method": "Calculated by the harmonic theory of Allen and Feldman, in r²SCAN+rVV10 without spin, by our plane-wave PAW DFT code. That relaxed the cell's atoms again at its volume, to 0.003 eV/Å, and found its force constants by perturbation theory, at 300 eV and Γ. They were interpolated to 4×4×4 wavevectors. The long-ranged forces of the Born charges are left out in this cell, where the filled and empty levels at that k-point, which may be a defect's, lie within 0.5 eV, and the levels there are smeared by 0.05 eV. A mode's diffusivity sums its couplings to the others by the heat flux, and we gave that sum's delta function a Gaussian's standard deviation of 0.39 meV, which is four spacings of the lower half of the modes. The modes have Bose–Einstein statistics, and the structure is frozen at every temperature. Anharmonicity, the long free paths of sound waves, any electrons' heat and a film's interfaces are left out.", "known_error": "It usually reads low, and it failed its check on changes. For about 35 chalcogenide glasses and films at room temperature, it gave a median of about 0.75 of the measured value, and 0.6 to 1.15 for eight in ten. Most bulk selenides read about 0.7, as did Ge₂Sb₂Te₅, the best-measured film, while one laboratory's films and two Te-rich glasses mostly read high. It followed the changes among bulk Ge–Ga–Se glasses, but among like tellurides it did worse than assuming none. Other temperatures are unchecked, and many such glasses soften or crystallise below 600 K.", "cautions": ["Some of these results are doubtful; see the notes after them."], "at_300_k_w_per_m_k": 0.15, "along_x_y_and_z_at_300_k_w_per_m_k": [0.138, 0.172, 0.138], "by_temperature_w_per_m_k": {"100 K": 0.135, "150 K": 0.143, "200 K": 0.147, "250 K": 0.149, "300 K": 0.15, "400 K": 0.151, "500 K": 0.151, "600 K": 0.151}, "notes_on_the_results": {"cautions": ["In this cell, some interpolated modes away from Γ are imaginary, and are left out."]}}, "run_times": ["r²SCAN+rVV10 relaxation, perturbation theory and Allen–Feldman sums in our DFT code (100 atoms): 1,004 s on 16 vCPUs (AMD EPYC)."]}